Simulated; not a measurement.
{"film": "amorphous In–Zn oxide (In:Zn = 1:3)", "defect": "an oxygen vacancy", "method": "Plane-wave PAW DFT in VASP 6.6.1, with the potentials In_d, Ga_d_GW, Zn, O and H, at 450 eV, in a periodic amorphous cell of about 72 metal atoms, made self-consistent at the one k-point (¼, ¼, ¼). Each run begins with a rough one in PBEsol, which in a charged cell gives a BRMIX warning, as it starts from neutral atoms. Every run is a single point at a structure that r²SCAN relaxed in our DFT code, in a cell that a learned potential had quenched. A defect's structure is a minimum from a search about one site. It needn't be the lowest there, nor its charge the stable one. The cell has one defect for about 100 O, and a uniform background cancels any charge. Its O are matched to the perfect film's by the least movement, which also names any vacant site, and a distance from the defect is from the nearest of that site and its H. r²SCAN and LAK are meta-GGAs, and HSE06 is a screened hybrid. A quadrupole coupling, as NMR sees it, is C_Q = eQV_zz/h, where V_zz is the largest principal value in size of the electric field gradient at the nucleus, with the atoms at rest and no spin. η is that tensor's asymmetry, from 0 to 1, and near 1 the sign of C_Q means little. Q is 2.85783 for ²H, −25.58 for ¹⁷O, 772 for ¹¹⁵In, 107 for ⁷¹Ga and 122 for ⁶⁷Zn, in mb (Pyykkö, Mol. Phys. 116, 1328, 2018), the last good to 8%. The cores are frozen, so their polarisation is left out. The atoms described are any H, any hydroxyl's O, the nearest metal to any H on metal and, where electrons are trapped, the nearby metal or pair of metals whose spheres gain most s electrons in r²SCAN. Beside an H, those must also match the metals that hold the electrons in our DFT code. If that leaves no O or no metal, the most changed one is added, which is that within 4 Å whose 1s level the defect moves most, up or down. In, Ga and Zn count as bonded to O within 2.65, 2.35 and 2.5 Å, and to H within 2.45, 2.2 and 2.25, and H to O within 1.3.", "film's_making": "The film is modelled by 7 cubic, periodic and stoichiometric cells of 153 atoms, with no surface and no hydrogen of their own. A learned potential cooled each from a melt, at 30 K/ps from 1,900 to 700 K, at no pressure. Most compositions were cooled more slowly, but those like this one then tend to crystallise. 3 more of this film's cells were dropped for beginning to crystallise. r²SCAN relaxed the cells to zero pressure, though a cube keeps a shear stress of about 1 GPa, and aged them: it put a vacancy (neutral, and +2) or a proton at each O, or a hydride beside each metal atom, relaxed, undid that and relaxed again, and kept any form that was over 0.04 eV lower with no O–O or metal–metal bond. A wider search can still find lower ones. A sputtered or ALD film isn't made so, and its structure may differ.", "known_errors": "Against PySCF's r²SCAN with all electrons in 11 small molecules, the gradients at In, Ga and Zn were on average 10 to 12% too small with the usual potentials, and 2 to 4% with semicore ones, which free the next s and p shells. With either they were about 4% too small at O, and 3% too large at H. In four cells of amorphous InGaZnO₄, semicore potentials raised In's by 10%, Ga's by 9% and Zn's by 4%. No value here is corrected for that. In five defects' cells with the usual potentials, a cutoff of 600 eV or four k-points moved an element's in r²SCAN by under 1% on average. No larger cell was tried, and no second code has repeated a film.", "lab_check": "Against seven measured couplings of Zn, Ga and O in crystalline oxides and hydroxides, r²SCAN's median miss was 20%, which misses our bar of 15%, LAK's 20% and HSE06's 18%. r²SCAN's were 20 to 26% too small at three Ga, 43% at the one Zn, and up to 17% too large at three O. With semicore potentials, which we tried afterwards, its median miss was 18%. We found none at In or H, or in a film.", "series": "Quadrupole couplings: oxygen vacancies in amorphous In–Zn oxide (In:Zn = 1:3)", "cell": {"name": "cell 3, site 134", "atoms_with_no_defect": "In18 Zn54 O81", "side_Å": 12.39, "film's_density_g/cm³": 6.03}, "charge": "+2", "metals_about_the_vacant_site_in_the_perfect_film": "InZn3", "atoms_within_4_Å_of_the_defect_or_described_below,_by_their_numbers_in_this_cell,_xyz_in_Å": "the vacant site: 0.00 0.00 0.00; Zn 48: 0.29 1.26 -1.16; O 80: -1.38 1.05 -0.11; In 12: -0.95 0.17 1.73; O 104: 1.07 -0.20 -2.23; O 147: 1.18 -0.14 2.28; Zn 50: 2.27 -0.86 0.94; O 82: 1.34 2.26 0.24; O 143: -0.88 -2.04 1.45; O 151: 1.79 -2.32 -0.45; Zn 51: 0.72 -2.21 -2.08; Zn 42: 1.55 1.84 2.10; Zn 45: -2.12 -2.59 -0.04; Zn 57: 0.74 -3.08 1.10; O 136: 3.41 0.18 -0.28; O 115: -1.06 -2.81 -1.71; O 105: -0.23 1.81 2.95; Zn 68: -2.30 2.68 -0.70; O 97: 0.18 3.08 -2.05; Zn 41: 3.05 -0.25 -2.19; Zn 20: 3.10 2.31 -0.49; O 120: -2.73 0.05 2.81; O 98: -3.68 -1.44 -0.17", "about_this_form": ["The perfect film here is a lower form of the cell, to which the search for this defect led."], "nuclei": [{"nucleus": "¹⁷O of atom 105", "is": "the most changed O within 4 Å", "neighbours_(and_how_many_O_each_metal_has)": "Zn at 1.98 Å (4 O), In at 2.06 Å (5 O), Zn at 2.07 Å (4 O), In at 2.17 Å (5 O)", "from_the_defect_Å": 3.47, "in_the_perfect_film": "Zn at 1.98 Å (4 O), Zn at 2.09 Å (4 O), In at 2.13 Å (5 O), In at 2.14 Å (5 O)", "moved_from_there_Å": 0.29, "in_the_perfect_film_in_r²SCAN": {"C_Q_MHz": 2.78, "η": 0.88}, "C_Q_MHz": {"r²SCAN": -2.47, "LAK": -2.24, "HSE06": -2.66}, "η": {"r²SCAN": 0.7, "LAK": 0.75, "HSE06": 0.7}}, {"nucleus": "⁶⁷Zn of atom 50", "is": "the most changed metal within 4 Å", "neighbours": "O at 1.87, 1.97, 2.07 and 2.20 Å; nearest metal Zn at 2.70 Å", "from_the_defect_Å": 2.6, "in_the_perfect_film": "O at 1.95, 2.02, 2.02 and 2.03 Å; nearest metal Zn at 2.66 Å", "moved_from_there_Å": 0.6, "in_the_perfect_film_in_r²SCAN": {"C_Q_MHz": 17.6, "η": 0.72}, "C_Q_MHz": {"r²SCAN": 35.1, "LAK": 35.9, "HSE06": 35.6}, "η": {"r²SCAN": 0.66, "LAK": 0.65, "HSE06": 0.69}}], "other_atoms_within_4_Å": {"columns": "the atom (and its neighbours), its distance from the defect in Å, C_Q in MHz in the perfect film in r²SCAN, the same here in r²SCAN, LAK and HSE06, and η here in r²SCAN", "rows": ["Zn 48 (4 O) 1.74 32.0 14.2 14.5 14.6 0.61", "O 80 (InZn2, was In2Zn2) 1.74 -1.86 4.80 4.52 5.01 0.52", "In 12 (5 O) 1.98 -274 59 58 65 0.96", "O 104 (Zn4) 2.49 2.60 3.13 3.04 3.17 0.66", "O 147 (InZn3, was Zn4) 2.57 3.93 2.62 2.54 2.69 0.98", "O 82 (Zn4) 2.64 2.46 1.43 1.38 1.46 0.34", "O 143 (InZn3) 2.66 2.02 2.21 2.17 2.25 0.80", "O 151 (InZn3) 2.96 -2.55 2.93 2.84 3.04 0.61", "Zn 51 (4 O) 3.12 -24.8 -17.6 -17.9 -18.1 0.42", "Zn 42 (4 O) 3.19 18.4 22.1 22.6 22.6 0.20", "Zn 45 (4 O) 3.35 15.7 15.8 16.1 16.0 0.42", "Zn 57 (4 O) 3.35 -16.4 16.9 17.4 17.3 0.59", "O 136 (InZn3) 3.42 1.42 2.39 2.29 2.48 0.66", "O 115 (Zn4) 3.46 2.16 1.53 1.37 1.64 0.88", "Zn 68 (4 O) 3.60 25.7 29.5 30.1 30.0 0.58", "O 97 (Zn4) 3.70 -3.16 2.90 2.73 2.99 0.68", "Zn 41 (4 O) 3.77 -14.6 20.0 20.4 20.4 0.80", "Zn 20 (4 O) 3.89 26.0 29.5 30.1 29.9 0.62", "O 120 (In2Zn) 3.92 4.11 3.88 3.54 4.15 0.86", "O 98 (Zn4) 3.95 2.07 2.20 2.09 2.27 0.16"]}, "run_times": ["r²SCAN ground state, with core levels and field gradients, in VASP, 2 runs (152 to 153 atoms): 367 to 482 s each on 16 vCPUs (Intel Xeon).", "LAK ground state, with core levels and field gradients, in VASP (152 atoms): 307 s on 16 vCPUs (AMD EPYC).", "HSE06 ground state, with core levels and field gradients, in VASP (152 atoms): 2,885 s on 16 vCPUs (AMD EPYC)."]}